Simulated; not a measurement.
{"series": "dissociative adsorption, as the face changes (reaction: CBr₄(g) → CBr₃* + Br*; crystal: InP; cover of the other sites: none)", "what_changes": "the face", "about": "These values are gathered from the members' own records, and the series may have further members that aren't given here. A pair of members is compared in the methods that have both. The methods disagree on it if two put it in opposite orders, each by more than any stated margin, and it's otherwise too close to tell if one is within that margin. Signs are counted likewise. A percentage is null where the mean size is within the margin. Agreement between methods doesn't show that they're right.", "quantities": [{"quantity": "the barrier from the lowest earlier minimum on the surface to the saddle, in eV", "methods_and_checks": ["Plane-wave PAW DFT on slabs in the DFT code, with no zero-point terms. A learned potential proposed the structures, r²SCAN+rVV10 converged them, and any other method is a single point on those. This sort of step missed our check against measurements. Against 3 measured activation energies of hydrides' and HCl's sticking on Si(001) and Ge(001), with zero-point terms added and the lowest of our mechanisms for each, r²SCAN+rVV10 was off by 0.33 eV on average (98% of their mean size), and too low in each. On the same structures the error was 0.26 eV (77%) in HSE06-D3(BJ), 0.21 eV (62%) in rev-vdW-DF2, 0.19 eV (57%) in RPBE. An apparent activation energy of sticking is only a rough measure of the saddle's energy from the gas. RPBE has no dispersion term, so can put a state that dispersion binds, as it does a large adsorbed molecule, far too high. The methods' agreement is therefore also counted without it."], "members": [{"member": "(001)-2×4 with mixed dimers, at the two atoms of one dimer (bare In and bare P)", "note": "Its reaction energy is for the product in which CBr₃ goes to the P atom and Br to the In atom, and its other values are for a path on which CBr₃ goes to the In atom and Br to the P atom.", "r²SCAN+rVV10": 0.66, "HSE06-D3(BJ)": 0.79, "rev-vdW-DF2": 0.59, "RPBE": 0.46, "ωB97M-V": 0.99}, {"member": "(110), at two bonded surface atoms (bare In and bare P)", "note": "No path was found."}, {"member": "(111)A-2×2, at two bonded surface atoms (bare In and bare P)", "note": "Its own record lists a doubt.", "r²SCAN+rVV10": 0.29, "HSE06-D3(BJ)": 0.62, "rev-vdW-DF2": 0.26, "RPBE": 0.28}], "agreement": {"margin": 0.03, "all methods but RPBE": {"on_each_member's_sign": {"agree": 2, "disagree": 0}, "on_each_pair's_order": {"agree": 1, "disagree": 0}}, "all methods": {"on_each_member's_sign": {"agree": 2, "disagree": 0}, "on_each_pair's_order": {"agree": 1, "disagree": 0}}, "HSE06-D3(BJ) against r²SCAN+rVV10": {"on_each_member's_sign": {"agree": 2, "disagree": 0}, "on_each_pair's_order": {"agree": 1, "disagree": 0}, "mean_difference": 0.23, "mean_absolute_difference_as_percent_of_the_mean_size": 48.4, "mean_absolute_difference_in_changes_between_members_as_percent_of_their_mean_size": 54.1}, "rev-vdW-DF2 against r²SCAN+rVV10": {"on_each_member's_sign": {"agree": 2, "disagree": 0}, "on_each_pair's_order": {"agree": 1, "disagree": 0}, "mean_difference": -0.05, "mean_absolute_difference_as_percent_of_the_mean_size": 10.5, "mean_absolute_difference_in_changes_between_members_as_percent_of_their_mean_size": 10.8}, "RPBE against r²SCAN+rVV10": {"on_each_member's_sign": {"agree": 2, "disagree": 0}, "on_each_pair's_order": {"agree": 1, "disagree": 0}, "mean_difference": -0.105, "mean_absolute_difference_as_percent_of_the_mean_size": 22.1, "mean_absolute_difference_in_changes_between_members_as_percent_of_their_mean_size": 51.4}}}, {"quantity": "the largest rise on the whole way from the reactants to the products, any desorption included, in eV", "methods_and_checks": ["Plane-wave PAW DFT on slabs in the DFT code, with no zero-point terms. A learned potential proposed the structures, r²SCAN+rVV10 converged them, and any other method is a single point on those. This sort of step missed our check against measurements. Against 3 measured activation energies of hydrides' and HCl's sticking on Si(001) and Ge(001), with zero-point terms added and the lowest of our mechanisms for each, r²SCAN+rVV10 was off by 0.33 eV on average (98% of their mean size), and too low in each. On the same structures the error was 0.26 eV (77%) in HSE06-D3(BJ), 0.21 eV (62%) in rev-vdW-DF2, 0.19 eV (57%) in RPBE. An apparent activation energy of sticking is only a rough measure of the saddle's energy from the gas. RPBE has no dispersion term, so can put a state that dispersion binds, as it does a large adsorbed molecule, far too high. The methods' agreement is therefore also counted without it."], "members": [{"member": "(001)-2×4 with mixed dimers, at the two atoms of one dimer (bare In and bare P)", "note": "Its reaction energy is for the product in which CBr₃ goes to the P atom and Br to the In atom, and its other values are for a path on which CBr₃ goes to the In atom and Br to the P atom.", "r²SCAN+rVV10": 0.66, "HSE06-D3(BJ)": 0.79, "rev-vdW-DF2": 0.59, "RPBE": 0.46, "ωB97M-V": 0.99}, {"member": "(110), at two bonded surface atoms (bare In and bare P)", "note": "No path was found."}, {"member": "(111)A-2×2, at two bonded surface atoms (bare In and bare P)", "note": "Its own record lists a doubt.", "r²SCAN+rVV10": 0.29, "HSE06-D3(BJ)": 0.62, "rev-vdW-DF2": 0.26, "RPBE": 0.51}], "agreement": {"margin": 0.03, "all methods but RPBE": {"on_each_member's_sign": {"agree": 2, "disagree": 0}, "on_each_pair's_order": {"agree": 1, "disagree": 0}}, "all methods": {"on_each_member's_sign": {"agree": 2, "disagree": 0}, "on_each_pair's_order": {"agree": 0, "disagree": 1}}, "HSE06-D3(BJ) against r²SCAN+rVV10": {"on_each_member's_sign": {"agree": 2, "disagree": 0}, "on_each_pair's_order": {"agree": 1, "disagree": 0}, "mean_difference": 0.23, "mean_absolute_difference_as_percent_of_the_mean_size": 48.4, "mean_absolute_difference_in_changes_between_members_as_percent_of_their_mean_size": 54.1}, "rev-vdW-DF2 against r²SCAN+rVV10": {"on_each_member's_sign": {"agree": 2, "disagree": 0}, "on_each_pair's_order": {"agree": 1, "disagree": 0}, "mean_difference": -0.05, "mean_absolute_difference_as_percent_of_the_mean_size": 10.5, "mean_absolute_difference_in_changes_between_members_as_percent_of_their_mean_size": 10.8}, "RPBE against r²SCAN+rVV10": {"on_each_member's_sign": {"agree": 2, "disagree": 0}, "on_each_pair's_order": {"agree": 0, "disagree": 1}, "mean_difference": 0.01, "mean_absolute_difference_as_percent_of_the_mean_size": 44.2, "mean_absolute_difference_in_changes_between_members_as_percent_of_their_mean_size": 113.5}}}, {"quantity": "the saddle's energy from the gas, in eV", "methods_and_checks": ["Plane-wave PAW DFT on slabs in the DFT code, with no zero-point terms. A learned potential proposed the structures, r²SCAN+rVV10 converged them, and any other method is a single point on those. This sort of step missed our check against measurements. Against 3 measured activation energies of hydrides' and HCl's sticking on Si(001) and Ge(001), with zero-point terms added and the lowest of our mechanisms for each, r²SCAN+rVV10 was off by 0.33 eV on average (98% of their mean size), and too low in each. On the same structures the error was 0.26 eV (77%) in HSE06-D3(BJ), 0.21 eV (62%) in rev-vdW-DF2, 0.19 eV (57%) in RPBE. An apparent activation energy of sticking is only a rough measure of the saddle's energy from the gas. RPBE has no dispersion term, so can put a state that dispersion binds, as it does a large adsorbed molecule, far too high. The methods' agreement is therefore also counted without it."], "members": [{"member": "(001)-2×4 with mixed dimers, at the two atoms of one dimer (bare In and bare P)", "note": "Its reaction energy is for the product in which CBr₃ goes to the P atom and Br to the In atom, and its other values are for a path on which CBr₃ goes to the In atom and Br to the P atom.", "r²SCAN+rVV10": -0.1, "HSE06-D3(BJ)": -0.04, "rev-vdW-DF2": -0.08, "RPBE": 0.41, "ωB97M-V": 0.48}, {"member": "(110), at two bonded surface atoms (bare In and bare P)", "note": "No path was found."}, {"member": "(111)A-2×2, at two bonded surface atoms (bare In and bare P)", "note": "Its own record lists a doubt.", "r²SCAN+rVV10": -0.32, "HSE06-D3(BJ)": -0.11, "rev-vdW-DF2": -0.24, "RPBE": 0.51}], "agreement": {"margin": 0.03, "all methods but RPBE": {"on_each_member's_sign": {"agree": 1, "disagree": 1}, "on_each_pair's_order": {"agree": 1, "disagree": 0}}, "all methods": {"on_each_member's_sign": {"agree": 0, "disagree": 2}, "on_each_pair's_order": {"agree": 0, "disagree": 1}}, "HSE06-D3(BJ) against r²SCAN+rVV10": {"on_each_member's_sign": {"agree": 2, "disagree": 0}, "on_each_pair's_order": {"agree": 1, "disagree": 0}, "mean_difference": 0.135, "mean_absolute_difference_as_percent_of_the_mean_size": 64.3, "mean_absolute_difference_in_changes_between_members_as_percent_of_their_mean_size": 68.2}, "rev-vdW-DF2 against r²SCAN+rVV10": {"on_each_member's_sign": {"agree": 2, "disagree": 0}, "on_each_pair's_order": {"agree": 1, "disagree": 0}, "mean_difference": 0.05, "mean_absolute_difference_as_percent_of_the_mean_size": 23.8, "mean_absolute_difference_in_changes_between_members_as_percent_of_their_mean_size": 27.3}, "RPBE against r²SCAN+rVV10": {"on_each_member's_sign": {"agree": 0, "disagree": 2}, "on_each_pair's_order": {"agree": 0, "disagree": 1}, "mean_difference": 0.67, "mean_absolute_difference_as_percent_of_the_mean_size": 319.0, "mean_absolute_difference_in_changes_between_members_as_percent_of_their_mean_size": 145.5}}}, {"quantity": "the adsorption energy, in eV", "methods_and_checks": ["Plane-wave PAW DFT on slabs in the DFT code, with no zero-point terms. A learned potential proposed the structures, r²SCAN+rVV10 converged them, and any other method is a single point on those. This sort of step missed our check against measurements. Against 3 measured activation energies of hydrides' and HCl's sticking on Si(001) and Ge(001), with zero-point terms added and the lowest of our mechanisms for each, r²SCAN+rVV10 was off by 0.33 eV on average (98% of their mean size), and too low in each. On the same structures the error was 0.26 eV (77%) in HSE06-D3(BJ), 0.21 eV (62%) in rev-vdW-DF2, 0.19 eV (57%) in RPBE. An apparent activation energy of sticking is only a rough measure of the saddle's energy from the gas. RPBE has no dispersion term, so can put a state that dispersion binds, as it does a large adsorbed molecule, far too high. The methods' agreement is therefore also counted without it."], "members": [{"member": "(001)-2×4 with mixed dimers, at the two atoms of one dimer (bare In and bare P)", "note": "Its reaction energy is for the product in which CBr₃ goes to the P atom and Br to the In atom, and its other values are for a path on which CBr₃ goes to the In atom and Br to the P atom.", "r²SCAN+rVV10": -0.76, "HSE06-D3(BJ)": -0.83, "rev-vdW-DF2": -0.67, "RPBE": -0.05, "ωB97M-V": -0.52}, {"member": "(110), at two bonded surface atoms (bare In and bare P)", "r²SCAN+rVV10": -0.74, "HSE06-D3(BJ)": -0.86, "rev-vdW-DF2": -0.66, "RPBE": 0.1, "ωB97M-V": -0.51}, {"member": "(111)A-2×2, at two bonded surface atoms (bare In and bare P)", "note": "Its own record lists a doubt.", "r²SCAN+rVV10": -0.61, "HSE06-D3(BJ)": -0.73, "rev-vdW-DF2": -0.5, "RPBE": 0.23}], "agreement": {"margin": 0.03, "all methods but RPBE": {"on_each_member's_sign": {"agree": 3, "disagree": 0}, "on_each_pair's_order": {"agree": 2, "disagree": 0, "too_close_to_tell": 1}}, "all methods": {"on_each_member's_sign": {"agree": 1, "disagree": 2}, "on_each_pair's_order": {"agree": 2, "disagree": 0, "too_close_to_tell": 1}}, "HSE06-D3(BJ) against r²SCAN+rVV10": {"on_each_member's_sign": {"agree": 3, "disagree": 0}, "on_each_pair's_order": {"agree": 2, "disagree": 0, "too_close_to_tell": 1}, "mean_difference": -0.103, "mean_absolute_difference_as_percent_of_the_mean_size": 14.7, "mean_absolute_difference_in_changes_between_members_as_percent_of_their_mean_size": 33.3}, "rev-vdW-DF2 against r²SCAN+rVV10": {"on_each_member's_sign": {"agree": 3, "disagree": 0}, "on_each_pair's_order": {"agree": 2, "disagree": 0, "too_close_to_tell": 1}, "mean_difference": 0.0933, "mean_absolute_difference_as_percent_of_the_mean_size": 13.3, "mean_absolute_difference_in_changes_between_members_as_percent_of_their_mean_size": 20.0}, "ωB97M-V against r²SCAN+rVV10": {"on_each_member's_sign": {"agree": 2, "disagree": 0}, "on_each_pair's_order": {"agree": 0, "disagree": 0, "too_close_to_tell": 1}, "mean_difference": 0.235, "mean_absolute_difference_as_percent_of_the_mean_size": 31.3, "mean_absolute_difference_in_changes_between_members_as_percent_of_their_mean_size": null}, "RPBE against r²SCAN+rVV10": {"on_each_member's_sign": {"agree": 1, "disagree": 2}, "on_each_pair's_order": {"agree": 2, "disagree": 0, "too_close_to_tell": 1}, "mean_difference": 0.797, "mean_absolute_difference_as_percent_of_the_mean_size": 113.3, "mean_absolute_difference_in_changes_between_members_as_percent_of_their_mean_size": 86.7}}}, {"quantity": "the reaction energy, in eV", "methods_and_checks": ["Plane-wave PAW DFT on slabs in the DFT code, with no zero-point terms. A learned potential proposed the structures, r²SCAN+rVV10 converged them, and any other method is a single point on those. This sort of step missed our check against measurements. Against 3 measured activation energies of hydrides' and HCl's sticking on Si(001) and Ge(001), with zero-point terms added and the lowest of our mechanisms for each, r²SCAN+rVV10 was off by 0.33 eV on average (98% of their mean size), and too low in each. On the same structures the error was 0.26 eV (77%) in HSE06-D3(BJ), 0.21 eV (62%) in rev-vdW-DF2, 0.19 eV (57%) in RPBE. An apparent activation energy of sticking is only a rough measure of the saddle's energy from the gas. RPBE has no dispersion term, so can put a state that dispersion binds, as it does a large adsorbed molecule, far too high. The methods' agreement is therefore also counted without it."], "members": [{"member": "(001)-2×4 with mixed dimers, at the two atoms of one dimer (bare In and bare P)", "note": "Its reaction energy is for the product in which CBr₃ goes to the P atom and Br to the In atom, and its other values are for a path on which CBr₃ goes to the In atom and Br to the P atom.", "r²SCAN+rVV10": -2.77, "HSE06-D3(BJ)": -2.99, "rev-vdW-DF2": -2.48, "RPBE": -1.63, "ωB97M-V": -2.79}, {"member": "(110), at two bonded surface atoms (bare In and bare P)", "r²SCAN+rVV10": -2.67, "HSE06-D3(BJ)": -2.94, "rev-vdW-DF2": -2.42, "RPBE": -1.17, "ωB97M-V": -2.77}, {"member": "(111)A-2×2, at two bonded surface atoms (bare In and bare P)", "note": "Its own record lists a doubt.", "r²SCAN+rVV10": -1.35, "HSE06-D3(BJ)": -1.52, "rev-vdW-DF2": -1.13, "RPBE": -0.05}], "agreement": {"margin": 0.03, "all methods but RPBE": {"on_each_member's_sign": {"agree": 3, "disagree": 0}, "on_each_pair's_order": {"agree": 2, "disagree": 0, "too_close_to_tell": 1}}, "all methods": {"on_each_member's_sign": {"agree": 3, "disagree": 0}, "on_each_pair's_order": {"agree": 2, "disagree": 0, "too_close_to_tell": 1}}, "HSE06-D3(BJ) against r²SCAN+rVV10": {"on_each_member's_sign": {"agree": 3, "disagree": 0}, "on_each_pair's_order": {"agree": 3, "disagree": 0}, "mean_difference": -0.22, "mean_absolute_difference_as_percent_of_the_mean_size": 9.7, "mean_absolute_difference_in_changes_between_members_as_percent_of_their_mean_size": 7.0}, "rev-vdW-DF2 against r²SCAN+rVV10": {"on_each_member's_sign": {"agree": 3, "disagree": 0}, "on_each_pair's_order": {"agree": 3, "disagree": 0}, "mean_difference": 0.253, "mean_absolute_difference_as_percent_of_the_mean_size": 11.2, "mean_absolute_difference_in_changes_between_members_as_percent_of_their_mean_size": 4.9}, "ωB97M-V against r²SCAN+rVV10": {"on_each_member's_sign": {"agree": 2, "disagree": 0}, "on_each_pair's_order": {"agree": 0, "disagree": 0, "too_close_to_tell": 1}, "mean_difference": -0.06, "mean_absolute_difference_as_percent_of_the_mean_size": 2.2, "mean_absolute_difference_in_changes_between_members_as_percent_of_their_mean_size": 80.0}, "RPBE against r²SCAN+rVV10": {"on_each_member's_sign": {"agree": 3, "disagree": 0}, "on_each_pair's_order": {"agree": 3, "disagree": 0}, "mean_difference": 1.31, "mean_absolute_difference_as_percent_of_the_mean_size": 58.0, "mean_absolute_difference_in_changes_between_members_as_percent_of_their_mean_size": 25.4}}}]}